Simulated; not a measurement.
{"film": "amorphous Ga–Zn oxide (Ga:Zn = 1:1)", "defect": "an oxygen vacancy", "method": "Plane-wave PAW DFT in VASP 6.6.1, with the potentials In_d, Ga_d_GW, Zn, O and H, at 450 eV, in a periodic amorphous cell of about 72 metal atoms, made self-consistent at the one k-point (¼, ¼, ¼). Each run begins with a rough one in PBEsol, which in a charged cell gives a BRMIX warning, as it starts from neutral atoms. Every run is a single point at a structure that r²SCAN relaxed in our DFT code, in a cell that a learned potential had quenched. A defect's structure is a minimum from a search about one site. It needn't be the lowest there, nor its charge the stable one. The cell has one defect for about 100 O, and a uniform background cancels any charge. Its O are matched to the perfect film's by the least movement, which also names any vacant site, and a distance from the defect is from the nearest of that site and its H. The O K edge is the absorption of X-rays by one O's 1s electron, in the dipole approximation, as the mean of three polarisations. The cell is made self-consistent, without spin, with a whole 1s electron or half of one taken from that O and from the cell, in the meta-GGA r²SCAN or LAK. With that density held, the empty levels are found at four special k-points. A line's energy is its level, plus the cost in total energy of the whole hole in the same functional, plus one constant for each method, which puts crystalline ZnO's highest peak at 537.6 eV, the median of seven published spectra, which span 1.1 eV. Lines are Gaussians, 1 eV wide at half height, and there are no vibrations or excitations of a second electron. Everything is for 528 to 548 eV. The edge is where the cross-section first reaches 0.25 Mb, the mean energy is weighted by it, and a peak is a maximum that stands out by 3% of the highest. An initial-state shift is the depth of r²SCAN's 1s level with no hole, less the mean in the perfect cell. For that, the levels of the half of the atoms that lie furthest from the defect are aligned with the perfect cell's. The O is the hydroxyl's, or at a vacancy the one within 4 Å whose level the vacancy changes most, up or down. It's compared with the O at the same site of the perfect film. A film's spectrum would be the mean over all its O. In, Ga and Zn count as bonded to O within 2.65, 2.35 and 2.5 Å, and to H within 2.45, 2.2 and 2.25, and H to O within 1.3.", "film's_making": "The film is modelled by 8 cubic, periodic and stoichiometric cells of 162 atoms, with no surface and no hydrogen of their own. A learned potential cooled each from a melt, at 10 K/ps from 1,900 to 700 K, at no pressure. r²SCAN relaxed the cells to zero pressure, though a cube keeps a shear stress of about 1 GPa, and aged them: it put a vacancy (neutral, and +2) or a proton at each O, or a hydride beside each metal atom, relaxed, undid that and relaxed again, and kept any form that was over 0.04 eV lower with no O–O or metal–metal bond. A wider search can still find lower ones. A sputtered or ALD film isn't made so, and its structure may differ.", "known_errors": "At three sites in r²SCAN with a whole hole, a 3×3×3 mesh in place of the four k-points changed the cross-section by 1% on average, and moved the edge and peaks by at most 0.1 eV, though a faint peak can come or go. No larger cell was tried, and no second code has repeated a spectrum.", "lab_check": "Six measured peaks of crystalline β-Ga₂O₃, In₂O₃ and Mg(OH)₂ were compared with our nearest ones. On the scale that we had fixed beforehand, from the highest peaks of ZnO and MgO, r²SCAN's with a whole hole were 1.0 eV off on average, or 30% of the peaks' spacing, which misses our bar of 15%. That matched different peaks of MgO, so after seeing the spectra we set the scale here on ZnO alone. On it the miss is 0.5 eV (15%) with a whole hole in either functional, which is no fresh test. Half a hole does as well on the oxides, but gives no separate first peak in the hydroxide. The heights weren't checked, and we found no measured spectrum of a film like these or of a defect.", "series": "O K edges: oxygen vacancies in amorphous Ga–Zn oxide (Ga:Zn = 1:1)", "cell": {"name": "cell 5, site 85", "atoms_with_no_defect": "Ga36 Zn36 O90", "side_Å": 12.7, "film's_density_g/cm³": 5.17}, "charge": "0", "metals_about_the_vacant_site_in_the_perfect_film": "Ga2Zn", "atoms_within_4_Å_of_the_defect_or_described_below,_by_their_numbers_in_this_cell,_xyz_in_Å": "the vacant site: 0.00 0.00 0.00; Ga 28: 0.88 0.80 0.16; Ga 9: 0.30 -0.99 -1.38; O 103: 1.43 0.56 1.95; O 127: -2.56 0.31 0.40; Zn 58: -0.36 -0.77 2.55; O 130: 0.88 2.60 -0.09; O 72: -1.38 -0.78 -2.29; O 143: 1.14 -2.54 -0.90; O 74: 0.84 -2.09 1.98; O 117: -1.37 -2.73 -0.07; O 86: 1.01 -0.11 -2.90; Ga 7: -2.66 -1.55 0.45; O 145: -1.60 2.15 -1.80; Zn 64: -0.68 0.97 -3.10; Ga 5: 0.24 -3.40 0.63; Ga 34: -3.04 1.40 -0.98; O 138: 3.22 0.64 -1.23; Zn 62: 2.58 -1.11 2.11; O 73: -2.33 -1.42 2.34; O 124: -1.13 1.05 3.27; Zn 45: -2.74 0.55 2.34; Zn 54: -0.51 3.52 -1.01", "O": "atom 138", "is": "the most changed O within 4 Å", "neighbours_(and_how_many_O_each_metal_has)": "Ga at 1.86 Å (4 O), Ga at 1.88 Å (4 O), Zn at 2.04 Å (4 O)", "from_the_defect_Å": 3.5, "in_the_perfect_film": "Ga at 1.92 Å (4 O), Ga at 1.95 Å (4 O), Ga at 1.98 Å (4 O), Zn at 2.22 Å (4 O)", "moved_from_there_Å": 0.21, "initial-state_shift_in_r²SCAN_eV": 0.37, "of_which_the_change_from_the_perfect_film_eV": -0.88, "absorption_in_the_perfect_film": {"cross-section_in_Mb_at_every_0.5_eV_from_528_eV": {"r²SCAN, whole hole": "0.00 0.00 0.00 0.00 0.00 0.00 0.00 0.00 0.00 0.02 0.10 0.33 0.86 1.50 1.71 1.52 1.32 1.08 0.87 0.89 0.94 0.79 0.65 0.55 0.46 0.42 0.41 0.39 0.36 0.33 0.32 0.33 0.32 0.31 0.31 0.29 0.28 0.28 0.28 0.31 0.34", "r²SCAN, half a hole": "0.00 0.00 0.00 0.00 0.00 0.00 0.00 0.00 0.01 0.05 0.13 0.27 0.55 0.98 1.35 1.56 1.61 1.33 1.19 1.33 1.33 1.13 0.92 0.73 0.63 0.61 0.58 0.53 0.47 0.44 0.43 0.41 0.39 0.39 0.36 0.33 0.33 0.33 0.34 0.37 0.37", "LAK, whole hole": "0.00 0.00 0.00 0.00 0.00 0.00 0.00 0.00 0.01 0.03 0.12 0.37 0.89 1.47 1.64 1.50 1.31 1.04 0.84 0.85 0.86 0.73 0.61 0.52 0.44 0.41 0.40 0.38 0.35 0.32 0.32 0.33 0.32 0.31 0.31 0.29 0.27 0.27 0.27 0.30 0.34"}, "peaks_in_eV_(and_Mb)": {"r²SCAN, whole hole": "534.9 (1.72), 537.9 (0.94)", "r²SCAN, half a hole": "535.8 (1.63), 537.7 (1.37)", "LAK, whole hole": "534.9 (1.64)"}, "edge_eV": {"r²SCAN, whole hole": 533.37, "r²SCAN, half a hole": 533.44, "LAK, whole hole": 533.32}, "mean_energy_eV": {"r²SCAN, whole hole": 538.41, "r²SCAN, half a hole": 538.84, "LAK, whole hole": 538.38}}, "absorption_with_the_defect": {"cross-section_in_Mb_at_every_0.5_eV_from_528_eV": {"r²SCAN, whole hole": "0.00 0.00 0.00 0.00 0.00 0.00 0.00 0.03 0.09 0.18 0.37 0.69 1.09 1.32 1.31 1.20 0.99 0.92 0.99 0.94 0.76 0.61 0.50 0.43 0.42 0.46 0.48 0.46 0.45 0.41 0.36 0.34 0.34 0.32 0.30 0.30 0.28 0.26 0.29 0.31 0.30", "r²SCAN, half a hole": "0.00 0.00 0.00 0.00 0.00 0.00 0.01 0.04 0.09 0.18 0.34 0.59 0.87 1.04 1.16 1.17 1.11 1.20 1.34 1.29 1.11 0.90 0.69 0.57 0.59 0.63 0.62 0.62 0.58 0.51 0.46 0.45 0.42 0.39 0.38 0.34 0.31 0.32 0.34 0.33 0.32", "LAK, whole hole": "0.00 0.00 0.00 0.00 0.00 0.00 0.01 0.03 0.09 0.19 0.40 0.73 1.10 1.27 1.27 1.17 0.97 0.91 0.94 0.86 0.70 0.56 0.48 0.42 0.41 0.45 0.47 0.45 0.45 0.41 0.35 0.33 0.33 0.31 0.30 0.29 0.27 0.26 0.28 0.31 0.31"}, "peaks_in_eV_(and_Mb)": {"r²SCAN, whole hole": "534.7 (1.33), 537.1 (1.00), 540.9 (0.48)", "r²SCAN, half a hole": "535.3 (1.19), 537.1 (1.35), 540.5 (0.63)", "LAK, whole hole": "534.7 (1.28), 540.9 (0.47)"}, "edge_eV": {"r²SCAN, whole hole": 532.72, "r²SCAN, half a hole": 532.75, "LAK, whole hole": 532.68}, "mean_energy_eV": {"r²SCAN, whole hole": 538.35, "r²SCAN, half a hole": 538.74, "LAK, whole hole": 538.33}}, "change_from_the_perfect_film_eV": {"edge": {"r²SCAN, whole hole": -0.65, "r²SCAN, half a hole": -0.7, "LAK, whole hole": -0.64}, "mean energy": {"r²SCAN, whole hole": -0.06, "r²SCAN, half a hole": -0.11, "LAK, whole hole": -0.04}}, "run_times": ["r²SCAN ground state, with core levels and field gradients, in VASP, 2 runs (161 to 162 atoms): 502 to 818 s each on 16 vCPUs (AMD EPYC).", "r²SCAN single point with a core hole, and its absorption at that density, in VASP, 2 runs (161 to 162 atoms): 1,895 to 2,479 s each on 16 vCPUs (AMD EPYC).", "r²SCAN single point with half a core hole, and its absorption at that density, in VASP, 2 runs (161 to 162 atoms): 1,844 to 2,322 s each on 16 vCPUs (AMD EPYC).", "LAK single point with a core hole, and its absorption at that density, in VASP, 2 runs (161 to 162 atoms): 1,888 to 2,633 s each on 16 vCPUs (AMD EPYC).", "LAK ground state, with core levels and field gradients, in VASP, 2 runs (161 to 162 atoms): 411 to 539 s each on 16 vCPUs (AMD EPYC, Intel Xeon)."]}